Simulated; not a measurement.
{"formula": "Fe5Si", "space_group": "P-3m1", "property": "optical response and colour of a metal", "method": {"name": "r²SCAN", "program": "dft", "known_error": "In our tests on 21 metals, its reflectance near 633 nm missed the measured one by 4 percentage points in the median, but by 19 to 28 in copper, TiN and AuAl₂, and in an earlier test by 38 in VN."}, "notes": ["The spectrum is that of independent particles, without local fields or spin–orbit coupling. The free electrons' damping isn't calculated, but taken as 0.1 eV. The transitions between bands are smeared by 0.1 eV, and their lifetimes, which would smooth peaks and dips, are left out.", "A reflectance is a flat surface's at normal incidence, and the colour is that of its mirror reflection in daylight. They and ε are means over polarisations. The film is free-standing and has that mean ε, and the sunlight is AM1.5G. The sphere is far smaller than the wavelength, and a value for a range is a mean over photon energy. The dip is the lowest clear local minimum from 390 to 750 nm, and its place is only rough.", "These are the figures of the magnetic order that is given, and can change much with that order. The plasma energy and colour can be far off if the moments are false.", "The lowest plasmon is taken as the first energy at which ε₁ rises through zero with an ε₂ under 2, or under 5 if that zero is sharp. The strongest peak of energy loss can lie far higher. Over 8 eV ε₁ often grazes zero, so the plasmon can be many eV wide, and another zero could have counted. Its energy hasn't been tested against measurement.", "The remaining notes are on the crystal's structure and ground state.", "r²SCAN puts the magnetic metals Cr, Fe and Co too low in energy beside many of their compounds, so one that has been made can seem unstable, most of all where that element is among its competing phases.", "r²SCAN can give a metal moments that are too large, or that the real one lacks, and can choose the wrong order."], "structure": {"cell": {"a": 4.006, "c": 4.949}, "sites": [["Fe", "1a", 0, 0, 0], ["Fe", "2d", "1/3", "2/3", 0.1762], ["Fe", "2d", "1/3", "2/3", 0.6751], ["Si", "1b", 0, 0, 0.5]], "relaxed_in": "r²SCAN", "starting_structure": "a calculated one from the Alexandria database"}, "values": {"unscreened_plasma_energy_of_free_electrons_eV": 5.26, "least_unscreened_plasma_energy_over_polarisations_eV": 4.31, "polarisation_of_plasmon_and_onset": "across c", "lowest_plasmon_eV": 18.38, "interband_onset_eV": null, "reflectance_percent": {"450 nm": 47, "550 nm": 51, "633 nm": 61, "650 nm": 62}, "permittivity_at_633_nm": {"ε1": -6.9, "ε2": 18}, "dip_in_reflectance": {"wavelength_nm": 400, "reflectance_percent": 46}, "interband_ε2": {"0.5 eV": 53, "0.75 eV": 39, "1 eV": 36, "1.25 eV": 28, "1.5 eV": 26, "2 eV": 17, "3 eV": 14, "5 eV": 6.4}, "plasmonic_quality_−ε1/ε2_at_633_nm": 0.38, "colour_CIELAB": {"L*": 78, "a*": 5, "b*": 5, "C*": 7}, "sunlight_absorbed_by_an_opaque_piece_percent": 39, "daylight_through_a_10_nm_film_percent": 29, "width_of_hyperbolic_range_eV": 0.0, "absorption_of_a_small_sphere_in_water_um2_per_um3": {"400 to 700 nm": 17, "700 to 1350 nm": 4.9}, "mean_interband_ε2_from_800_to_2500_nm": 35}, "ground_state": {"method": "r²SCAN", "program": "dft", "energy_above_hull_meV_per_atom": 1, "magnetic_order": "ferromagnetic"}, "notes_on_the_results": {"notes": ["The free electrons' plasma energy is 5.26 eV (5.7 across c and 4.3 along c). The plasmon is given for light polarised across c, where the crystal conducts best. That polarisation's ε₁ first rises through zero at 2.45 eV, but with an ε₂ of 14 that is too damped to count as a plasmon. The lowest zero that is sharp, or has little loss, is the plasmon at 18.38 eV.", "For light polarised across c, the ε₂ of the transitions between bands is already over 1 at 0.3 eV, the lowest energy that is looked at, so no onset is given. A clear window, in which it stays under 1 just above the plasmon, is looked for only where the plasmon lies under 5 eV.", "At 633 nm, depending on the polarisation, it reflects 61% across c and 59% along c, a contrast of 2 points.", "The absorption of a small sphere of it in water has no strong, clear peak between 0.5 and 5 eV, but rises to 78 μm² per μm³ by 5 eV. The sphere's plasmon needs ε₁ near −3.5 and a small ε₂.", "From 7.21 eV to 8 eV, the highest that is looked at, ε₁ is negative for one polarisation and positive for another, and that is the widest of several such stretches. But to count as hyperbolic it has to be larger in size than ε₂ in both, and no such range is 0.05 eV wide. Within that stretch it comes nearest at 7.72 eV, where ε is −0.42 + 5.4i across c and 0.39 + 5.7i along c."]}, "run_times": {"this_property": ["r²SCAN single point with independent-particle optics (6 atoms, 1,152 k-points, 49 empty bands, spin-polarised): 54 min on 4 vCPUs (AMD EPYC)."]}}